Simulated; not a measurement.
{"formula": "Ti4TaRh3", "space_group": "P4/mmm", "property": "plasma frequency and Fermi velocity", "method": {"name": "r²SCAN", "program": "The DFT code and BoltzTraP2 26.3.1", "known_error": "In our tests on 28 metals, its plasma frequencies missed the measured ones by 13% in the median and were mostly too high, most of all in the magnets Fe and FeSn, at 1.7 and 2.6 times the measured."}, "notes": ["BoltzTraP2 interpolated the bands from 396 irreducible k-points. The sums over the Fermi surface are at 300 K, without spin–orbit coupling. The plasma frequency is Drude's, unscreened. All electrons are taken to have one mean free path λ, which isn't calculated. Correlations that make electrons heavier are left out."], "values": {"plasma_frequency_eV": 4.25, "rms_fermi_velocity_1e5_m_per_s": 3.31, "resistivity_times_mean_free_path_1e-16_ohm_m2": 9.76, "lowest_plasma_frequency_eV": 2.49, "highest_plasma_frequency_eV": 4.9, "resistivity_times_mean_free_path_along_best_axis_1e-16_ohm_m2": 7.54, "resistivity_times_mean_free_path_along_worst_axis_1e-16_ohm_m2": 23.7}, "structure": {"cell": {"a": 3.123, "c": 12.603}, "sites": [["Ti", "2g", 0, 0, 0.1365], ["Ti", "2g", 0, 0, 0.3797], ["Ta", "1c", 0.5, 0.5, 0], ["Rh", "1d", 0.5, 0.5, 0.5], ["Rh", "2h", 0.5, 0.5, 0.2627]], "relaxed_in": "r²SCAN", "starting_structure": "a calculated one from the Alexandria database"}, "ground_state": {"method": "r²SCAN", "program": "dft", "energy_above_hull_meV_per_atom": 42, "magnetic_order": "none"}, "notes_on_the_results": {"notes": ["The plasma frequency is 4.90 eV in the ab plane and 2.49 along c, with a root mean square of 4.25. On their own k-mesh, these sums have 0.97 states per eV and atom at the Fermi level.", "The resistivity times λ is 7.54 × 10⁻¹⁶ Ω m² in the ab plane and 23.7 along c, with a harmonic mean of 9.76."]}, "run_times": {"this_property": ["r²SCAN single point with band energies, 2 runs (8 atoms, 392 k-points): 8 s (bands at 77 k-points) and 12 s (bands at 180 k-points) on 4 vCPUs (AMD EPYC).", "r²SCAN single point with band energies, 3 runs (8 atoms, 392 k-points): from 12 s to 16 s (both of those: bands at 320 k-points) on 16 vCPUs (AMD EPYC), summing to 40 s.", "BoltzTraP2, band interpolation and Boltzmann transport, 3 runs (8 atoms): from 5 s (10 bands, 77 irreducible k-points) to 6 s (10 bands, 396 irreducible k-points) on 4 vCPUs (AMD EPYC), summing to 17 s.", "Together these used 13 vCPU-minutes."]}}